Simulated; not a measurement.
{"formula": "Cr2Rh3Ir3", "space_group": "Pmmm", "property": "electric field gradients and quadrupole couplings", "method": {"name": "r²SCAN", "program": "dft", "known_error": "These runs use the DFT code's usual PAW data, as the ground state did."}, "notes": ["The gradients are for atoms at rest. Vzz is the tensor's principal value of largest size. A coupling is the size of eQVzz/h, for the isotope's tabulated quadrupole moment Q (Stone, IAEA, INDC(NDS)-0833, 2021). A site's number counts its element's sites in the structure's order.", "Spin–orbit coupling is left out, which can move the gradients at and beside Ir. In our tests it moved some heavy elements' by next to nothing, and Bi's in Bi₂Se₃ by over half.", "The gradients are those of the magnetic state, whose order, uneven filling of the orbitals or slight distortion can give a site a gradient or an asymmetry that the structure's symmetry forbids. Where it makes a site's atoms differ, the largest is given. An NQR line leaves out the hyperfine field of that order, which would split it.", "The remaining notes are on the crystal's structure and ground state.", "r²SCAN puts the magnetic metals Cr, Fe and Co too low in energy beside many of their compounds, so one that has been made can seem unstable, most of all where that element is among its competing phases.", "r²SCAN can give a metal moments that are too large, or that the real one lacks, and can choose the wrong order."], "caution": "Some of these results are doubtful; see the notes after them.", "structure": {"cell": {"a": 3.791, "b": 3.803, "c": 7.567}, "sites": [["Cr", "2q", 0, 0, 0.2502], ["Rh", "1e", 0, 0.5, 0], ["Rh", "2t", 0.5, 0.5, 0.2497], ["Ir", "1b", 0.5, 0, 0], ["Ir", "1d", 0.5, 0, 0.5], ["Ir", "1g", 0, 0.5, 0.5]], "relaxed_in": "r²SCAN", "starting_structure": "a calculated one from the Alexandria database"}, "values": {"sites": {"Cr": {"Vzz_1e21_V_per_m2": -0.54, "asymmetry": 0.89, "isotope": "53Cr", "quadrupole_coupling_size_MHz": 1.95, "highest_NQR_line_MHz": 1.09}, "Rh1": {"Vzz_1e21_V_per_m2": -1.87, "asymmetry": 0.8}, "Rh2": {"Vzz_1e21_V_per_m2": -1.78, "asymmetry": 0.31}, "Ir1": {"Vzz_1e21_V_per_m2": -4.42, "asymmetry": 0.01, "Vzz_axis": "along b", "isotope": "191Ir", "quadrupole_coupling_size_MHz": 87.3, "highest_NQR_line_MHz": 43.7}, "Ir2": {"Vzz_1e21_V_per_m2": -4.36, "asymmetry": 0.94, "Vzz_axis": "along b", "isotope": "191Ir", "quadrupole_coupling_size_MHz": 86.1, "highest_NQR_line_MHz": 48.9}, "Ir3": {"Vzz_1e21_V_per_m2": -3.83, "asymmetry": 0.85, "Vzz_axis": "along a", "isotope": "191Ir", "quadrupole_coupling_size_MHz": 75.5, "highest_NQR_line_MHz": 42.0}}}, "ground_state": {"method": "r²SCAN", "program": "dft", "energy_above_hull_meV_per_atom": 2, "magnetic_order": "ferromagnetic"}, "notes_on_the_results": {"notes": ["By Löwdin's projections in the DFT code, Ir1's d orbitals hold 7.87 electrons, and dxy + dx²−y² − (dxz + dyz)/2 − dz² is +0.05, with z along the axis of Vzz; Ir2's d orbitals hold 7.87 electrons, and dxy + dx²−y² − (dxz + dyz)/2 − dz² is +0.05, with z along the axis of Vzz; Ir3's d orbitals hold 7.86 electrons, and dxy + dx²−y² − (dxz + dyz)/2 − dz² is +0.05, with z along the axis of Vzz. These counts move charge from anions to cations, so they compare only between sites with like neighbours, and to about 0.03 electron. A positive imbalance makes Vzz more positive, but uneven p orbitals, which aren't counted, often outweigh it.", "The gradient at Ir1, Ir2 and Ir3 is less sure than the known error says.", "At Cr, Rh1 and Rh2, a coarser mesh of k-points may change the gradient by up to a quarter, or by 0.04 × 10²¹ V/m² where it is small.", "Where the asymmetry is near 1, Vzz's sign and axis say little."]}, "run_times": {"this_property": ["r²SCAN single point with electric field gradients, 3 runs (8 atoms, 3,600 k-points, spin-polarised): 1.8 to 2.6 min each on 16 vCPUs (Intel Xeon), summing to 6.5 min.", "r²SCAN search for the lowest filling of the orbitals with electric field gradients (8 atoms, 3,600 k-points, spin-polarised): 2.7 min on 16 vCPUs (Intel Xeon).", "r²SCAN single point with electric field gradients on a coarser k-mesh as a check, 3 runs (8 atoms, 1,690 k-points, spin-polarised): 82 s to 2.0 min each on 16 vCPUs (Intel Xeon), summing to 5.3 min.", "r²SCAN search for the lowest filling of the orbitals with electric field gradients on a coarser k-mesh as a check (8 atoms, 1,690 k-points, spin-polarised): 3.4 min on 16 vCPUs (Intel Xeon).", "r²SCAN single point (8 atoms, 800 k-points, spin-polarised): 28 s on 16 vCPUs (AMD EPYC).", "Together these used 4.9 vCPU-hours."]}}